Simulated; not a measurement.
{"formula": "BaIrAl4", "space_group": "Pmma", "property": "Mössbauer parameters", "of": {"nucleus": "193Ir"}, "method": {"name": "r²SCAN", "program": "dft", "known_error": "These runs use's own PAW data, which differ from the ground state's."}, "notes": ["Spin–orbit coupling is left out, which can move the gradients at and beside Ir. In our tests it moved some heavy elements' by next to nothing, and Bi's in Bi₂Se₃ by over half."], "structure": {"cell": {"a": 7.97, "b": 4.158, "c": 7.836}, "sites": [["Ba", "2e", 0.25, 0, 0.4027], ["Ir", "2e", 0.25, 0, 0.8353], ["Al", "2a", 0, 0, 0], ["Al", "2f", 0.25, 0.5, 0.0551], ["Al", "4j", 0.073, 0.5, 0.7508]], "relaxed_in": "r²SCAN", "starting_structure": "a calculated one, made by putting other elements into a structure from the Materials Project or the Crystallography Open Database and relaxing it with the learned potential PET-OMat"}, "values": {"sites": {"Ir": {"isomer_shift_mm_per_s": 0.78, "quadrupole_splitting_mm_per_s": 1.87, "Vzz_1e21_V_per_m2": 11.0, "asymmetry": 0.79, "Vzz_axis": "along c"}}}, "ground_state": {"method": "r²SCAN", "program": "dft", "energy_above_hull_meV_per_atom": 8, "magnetic_order": "none"}, "notes_on_the_results": {"notes": ["The parameters are for atoms at rest. Velocities are for the γ ray of 73 keV. The splitting has the sign of eQVzz, for the ground level's tabulated quadrupole moment Q of +751 mb (Stone, IAEA, INDC(NDS)-0833, 2021).", "By Löwdin's projections in the DFT code, Ir's d orbitals hold 8.21 electrons, and dxy + dx²−y² − (dxz + dyz)/2 − dz² is −0.05, with z along the axis of Vzz. These counts move charge from anions to cations, so they compare only between sites with like neighbours, and to about 0.03 electron. A positive imbalance makes Vzz more positive, but uneven p orbitals, which aren't counted, often outweigh it.", "The isomer shift is against Ir metal, from the density at the nucleus by a straight line that is fitted to the measured shifts of 7 sites. So few sites make the known error itself unsure, and five of them are complex ions, which we calculated in salts of our own choice."]}, "run_times": {"this_property": ["r²SCAN single point with electric field gradients (12 atoms, 728 k-points): 74 s on 4 vCPUs (Intel Xeon).", "r²SCAN single point with electric field gradients on a coarser k-mesh as a check (12 atoms, 350 k-points): 21 s on 4 vCPUs (Intel Xeon).", "r²SCAN single point (12 atoms, 350 k-points): 9 s on 16 vCPUs (AMD EPYC).", "Together these used 8.7 vCPU-minutes."]}}